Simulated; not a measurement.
{"formula": "Hf2ZnC", "space_group": "R-3m", "property": "orbital make-up of the electronic states", "method": {"name": "r²SCAN, with Löwdin's projections of the states", "program": "our DFT code", "known_error": "In our tests on 61 crystals, our DFT code and VASP agreed within 0.05 eV on a centre and 1 point on a share nine times in ten, but another choice of orbitals often changes a share by 10 to 60% of itself, and typically moves a centre by 0.1 eV, or by 0.3 for an early metal's d and 0.7 for a metal's p."}, "notes": ["Our DFT code projects the states on free atoms' orbitals, made orthogonal by Löwdin's method, and our own script averages over energy, so counts and shares are approximate.", "A shell's centre is the mean energy of the middle 80% of its filled states, over all its element's atoms, and its marks are the means around their 10% and 90% points. Its count includes its share of the bonds, so a formally empty shell has one too.", "In our tests against measurement (in arXiv:1505.05245 and arXiv:2007.11150), r²SCAN put the d states of Zn and Cd 1.6 to 3.2 eV too high.", "Energies are from the Fermi level, and states are counted down to −17 eV. A shell may have gaps between its marks, so its centre is a mean and needn't be a level. Weight in a distant band can pull a mark far out, and the centre too.", "Densities of states are of both spins, and are converged to about 5%, except beside narrow peaks and in dips. Those at the Fermi level are averaged over about 0.1 eV, so beside a steep edge they take in its tail.", "The rest of the states lies in shells that aren't named, such as most elements' outer s, or in no orbital, as between the atoms. Most metals' empty p shells aren't projected on, so their neighbours' counts and shares take in part of that weight.", "These states are calculated without spin–orbit coupling, which would split Hf 5d."], "structure": {"cell": {"a": 3.261, "c": 20.846}, "sites": [["Hf", "6c", 0, 0, 0.2274], ["Zn", "3a", 0, 0, 0], ["C", "3b", 0, 0, 0.5]], "relaxed_in": "r²SCAN", "starting_structure": "a calculated one from the Alexandria database"}, "values": {"filled_shells": {"Hf 5d": {"electrons_per_atom": 3.1, "centre_eV": -2.69, "lower_mark_eV": null, "upper_mark_eV": -0.6}, "Zn 3d": {"electrons_per_atom": 9.9, "centre_eV": -7.23, "lower_mark_eV": -7.4, "upper_mark_eV": -7.1}, "C 2p": {"electrons_per_atom": 3.3, "centre_eV": -3.55, "lower_mark_eV": -5.3, "upper_mark_eV": -2.3}}, "states_at_the_fermi_level_per_eV_per_atom": 0.44, "mean_states_per_eV_per_atom_in_ranges_from_the_fermi_level": {"−1.5 to 0 eV": 0.58, "−0.3 to 0 eV": 0.32, "0 to 0.3 eV": 0.5, "0 to 1.5 eV": 0.35}, "shares_at_the_fermi_level_percent": {"Hf 5d": 67, "C 2p": 7, "the rest": 26}, "states_at_the_fermi_level_per_eV_per_atom_of_its_element": {"Hf 5d": 0.58, "Zn 3d": 0.008, "C 2p": 0.13}}, "ground_state": {"method": "r²SCAN", "program": "our DFT code", "energy_above_hull_meV_per_atom": 57, "magnetic_order": "none"}, "notes_on_the_results": {"notes": ["Part of Hf 5d lies far down, among the s bands, which pull its lower mark down to −7.7 eV, so that isn't given as a value.", "Within 1.5 eV of the Fermi level the density of states, per eV and atom and averaged over about 0.1 eV, is highest (1.07) at −1.20 eV. It stays above half of that from −1.53 to −0.78 eV, which reaches beyond those 1.5 eV. Within 1.5 eV of the Fermi level it is lowest (0.24) at +1.15 eV.", "The remaining notes are on the crystal's structure and ground state.", "Another structure of this formula, one from Alexandria in space group Cmcm, lies 41 meV per atom below the crystal."]}, "run_times": {"this_property": ["Our DFT code, r²SCAN single point with density of states (4 atoms, 13×13×13 k-mesh, 23×23×23 k-mesh for the density of states): 20 s on 16 vCPUs (Intel Xeon)."]}}